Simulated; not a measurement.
{"formula": "Ag2Ga2TeS3", "space_group": "C2", "property": "lattice thermal conductivity", "of": {"temperature_K": 600}, "method": {"name": "the phonons' Boltzmann equation with three-phonon, four-phonon and isotope scattering, and wave-like tunnelling between branches, on forces from r²SCAN", "program": "The DFT code, phono3py 4.13 and FourPhonon 1.3, with our own scripts for the force constants", "known_error": "In our tests near 300 K, some in PBEsol, crystals that were too anharmonic for this method or had imaginary modes came out at 0.3 to 4 times the measured value."}, "notes": ["Te and S are ordered here on sites with like surroundings, over which a real sample may mix them at random. The conductivity is the ordered model's. Scattering by disorder is left out, so the disordered alloy's may be several times lower, above all where it mixes unlike masses.", "Wavevectors q are in the reciprocal axes of the conventional cell.", "The values leave out spin–orbit coupling.", "The remaining notes are on the crystal's structure and ground state.", "r²SCAN puts Cu's and Ag's filled d levels too high, so such a compound's gap is typically 0.6 to 1.1 eV too narrow, and can close."], "caution": "Some of these results are doubtful; see the notes after them.", "structure": {"cell": {"a": 12.124, "b": 5.797, "c": 6.044, "beta": 117.53}, "sites": [["Ag", "4c", 0.143, 0, 0.8735], ["Ga", "4c", 0.1292, 0.4557, 0.3928], ["Te", "2a", 0, 0.703, 0], ["S", "2b", 0, 0.2462, 0.5], ["S", "4c", 0.2492, 0.7123, 0.7033]], "relaxed_in": "r²SCAN", "starting_structure": "a calculated one, made by putting other elements into a structure from the Materials Project or the Crystallography Open Database and relaxing it with the learned potential PET-OMat"}, "values": {"conductivity_W_per_m_K": null}, "ground_state": {"method": "r²SCAN", "program": "dft", "energy_above_hull_meV_per_atom": 25, "magnetic_order": "none"}, "notes_on_the_results": {"notes": ["The conductivity isn't settled, since in displacements as large as thermal motion's at 600 K the cubic forces are 30.9% of the harmonic ones, and we trust force constants of the lattice at rest only up to 30%. The fitted force constants give no imaginary phonon.", "Its phonons' widths are on average 10.6% of their frequencies, where we trust this perturbation theory only up to 8%. Without four-phonon scattering, whose calculated rates are unsure once they are so high, the mean width would be 6.8%. The solution itself came to 0.40 W/(m K), as a mean over directions. That and the figures below may be far off, and count as no values. In our tests, crystals that were too anharmonic mostly came out at 0.4 to 0.9 times their measured conductivities, but CuI at 4 times. The force constants were fitted to the forces in 178 randomly displaced supercells, with Born charges found by perturbation theory with r²SCAN.", "By direction, the solution came to 0.43 W/(m K) along a, 0.37 along b and 0.42 along c, and its principal values are 0.37, 0.39 and 0.44. The lowest lies along b.", "The heat capacity is 1.73 MJ/(m³ K). In displacements as large as classical thermal motion's, the cubic forces are 31% of the harmonic ones. The strongest bonds set that figure, which says little of a loosely held atom. Over all the modes, most of which carry little heat, the phonons' widths are on average 10.6% of their frequencies, and would be 6.8% without four-phonon scattering. Four-phonon collisions make 34% of the scattering of those that carry the heat.", "Half of the heat is carried by phonons below 32 cm⁻¹, and nine tenths below 137, in a spectrum that reaches 367 and whose widest gap runs from 236 to 283. Half is carried by free paths of over 2.6 nm, in modes that hold 1.2% of the heat capacity. Half is carried by phonons that are faster than 1.5 km/s, and half by those that live longer than 1.8 ps. These medians follow whichever modes still carry the heat, so more scattering can raise them.", "By frequency, in steps of 25 cm⁻¹ from zero, the shares of the heat are 38, 33, 10, 4, 4, 2, 1, 0, 2 and 0%, with 5% above 250. By branch, counted from the lowest at each wavevector, the first 6 carry 23, 26, 11, 8, 6 and 4%, and the other 18 together 22%.", "These are the 8 modes with the largest shares of the heat on this mesh of 1,430 wavevectors, each with its number of equivalent wavevectors, its frequency, speed and lifetime, and their joint share: branch 1 at q = (0, 0, 1/11), ×2, 10 cm⁻¹, 2.2 km/s, 42 ps, 5.8%; branch 2 at q = (1/5, 0, −1/11), ×2, 14 cm⁻¹, 2.2 km/s, 16 ps, 2.4%; branch 3 at q = (0, 1/13, 0), ×2, 17 cm⁻¹, 3.6 km/s, 7.3 ps, 2.1%; branch 1 at q = (1/5, 1/13, 0), ×4, 11 cm⁻¹, 1.6 km/s, 17 ps, 2.0%; branch 2 at q = (0, 1/13, 0), ×2, 11 cm⁻¹, 2.1 km/s, 21 ps, 2.0%; branch 4 at q = (0, 1/13, 1/11), ×4, 32 cm⁻¹, 3.4 km/s, 2.9 ps, 1.5%; branch 1 at q = (1/5, 0, −1/11), ×2, 9 cm⁻¹, 1.6 km/s, 20 ps, 1.5%; branch 2 at q = (0, 1/13, 1/11), ×4, 14 cm⁻¹, 1.9 km/s, 8.7 ps, 1.5%. The modes nearest Γ also stand for the longer waves that the mesh misses, so their shares, and those of the lowest frequencies, depend on the mesh. The four-phonon rates are sampled at random, so the lifetime and share of a mode that is scattered mostly that way can be far off.", "It would be 33% higher without four-phonon scattering, the same with one isotope of each element, and 1% lower by relaxation times, which treat every collision as resisting the flow. Tunnelling between modes gives 46% of it, or 0.19 W/(m K), which is left out of the shares of the heat above. Our own correction for the longest sound waves, which phono3py's mesh samples poorly, gives 6% of the conductivity. In grains of 100 nm, whose walls scatter every phonon, it is 0.38 W/(m K), or 95% as much. Of the heat in those grains, tunnelling aside, half is carried below 34 cm⁻¹ and nine tenths below 145, and the lowest three branches carry 56%. With the bulk crystal's tunnelling, the conductivity within such a grain is 0.40 W/(m K) along a, 0.36 along b and 0.39 along c. Tunnelling isn't calculated again for the mean values without four-phonon scattering, with one isotope of each element and in grains, but is held at 0.19 W/(m K).", "By the fitted force constants, the lowest optical mode at Γ is 24 cm⁻¹, with 74% of its kinetic energy on Ag and 12% on Te; and the lowest mode of the waves that double the cell, at q = (1, 0, 1/2), is 22 cm⁻¹, with 56% of its kinetic energy on Ag and 29% on Te. Under 40 cm⁻¹ the fit can be off by tens of cm⁻¹, and can hide a weak instability.", "At 600 K its phonons are strongly damped. Heat then also shifts their frequencies, which is left out, and can change the value by a third or more.", "A separate calculation of its harmonic spectrum, by frozen waves, found no imaginary mode at its own wavevectors."]}, "run_times": {"this_property": ["Drawing of randomly displaced supercells: 2 s on 4 vCPUs (Intel Xeon).", "r²SCAN single point, 86 runs: from 8 s (40 atoms, 2×2×2 k-mesh) to 29 s (32 atoms, 12 k-points) on 16 vCPUs, summing to 19 min.", "r²SCAN single point, 96 runs: from 16 s (24 atoms, 9 k-points) to 30 s (24 atoms, 18 k-points) on 4 vCPUs (AMD EPYC), summing to 36 min.", "r²SCAN DFPT permittivity and Born charges with their ground state (8 atoms, 120 k-points, 8×8×8 k-mesh for the density and further k-points of its own for the field's response): 1.8 min on 16 vCPUs (AMD EPYC).", "phono3py and FourPhonon, phonon Boltzmann transport with three-phonon scattering and randomly sampled four-phonon processes, after a fit of force constants to given forces (8 atoms, 1,430 three-phonon q-points): 4.4 min on 16 vCPUs (Intel Xeon).", "Together these used 9.1 vCPU-hours."]}}